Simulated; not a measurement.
{"formula": "Mg2CuAuBi2", "space_group": "Pm", "property": "orbital make-up of the electronic states", "method": {"name": "r²SCAN, with Löwdin's projections of the states", "program": "our DFT code", "known_error": "In our tests on 61 crystals, our DFT code and VASP agreed within 0.05 eV on a centre and 1 point on a share nine times in ten, but another choice of orbitals often changes a share by 10 to 60% of itself, and typically moves a centre by 0.1 eV, or by 0.3 for an early metal's d and 0.7 for a metal's p."}, "notes": ["Our DFT code projects the states on free atoms' orbitals, made orthogonal by Löwdin's method, and our own script averages over energy, so counts and shares are approximate.", "A shell's centre is the mean energy of the middle 80% of its filled states, over all its element's atoms, and its marks are the means around their 10% and 90% points. Its count includes its share of the bonds, so a formally empty shell has one too.", "Energies are from the Fermi level, and states are counted down to −12 eV, or −17 for Bi 6s and Bi 6p. A shell may have gaps between its marks, so its centre is a mean and needn't be a level. Weight in a distant band can pull a mark far out, and the centre too.", "Densities of states are of both spins, and are converged to about 5%, except beside narrow peaks and in dips. Those at the Fermi level are averaged over about 0.1 eV, so beside a steep edge they take in its tail.", "These states are calculated without spin–orbit coupling, which would split Au 5d and Bi 6p."], "caution": "Some of these results are doubtful; see the notes after them.", "values": {"filled_shells": {"Cu 3d": {"electrons_per_atom": 9.8, "centre_eV": -3.7, "lower_mark_eV": -4.2, "upper_mark_eV": -2.9}, "Au 5d": {"electrons_per_atom": 9.7, "centre_eV": -5.65, "lower_mark_eV": -6.3, "upper_mark_eV": -4.5}, "Bi 6s": {"electrons_per_atom": 1.9, "centre_eV": -11.63, "lower_mark_eV": -12.4, "upper_mark_eV": -6.4}, "Bi 6p": {"electrons_per_atom": 4.2, "centre_eV": -3.43, "lower_mark_eV": -6.3, "upper_mark_eV": -1.0}}, "states_at_the_fermi_level_per_eV_per_atom": 0.15, "mean_states_per_eV_per_atom_in_ranges_from_the_fermi_level": {"−1.5 to 0 eV": 0.25, "−0.3 to 0 eV": 0.16, "0 to 0.3 eV": 0.15, "0 to 1.5 eV": 0.36}, "shares_at_the_fermi_level_percent": {"Bi 6p": 40, "Cu 3d": 6, "Au 5d": 5, "Bi 6s": 4, "the rest": 45}, "states_at_the_fermi_level_per_eV_per_atom_of_its_element": {"Cu 3d": 0.054, "Au 5d": 0.043, "Bi 6s": 0.019, "Bi 6p": 0.18}}, "structure": {"cell": {"a": 7.974, "b": 4.605, "c": 15.277, "beta": 100.15}, "sites": [["Mg", "1a", 0, 0, 0], ["Mg", "1a", 0.2476, 0, 0.7441], ["Mg", "1a", 0.4954, 0, 0.4904], ["Mg", "1a", 0.7468, 0, 0.2452], ["Mg", "1b", 0.0084, 0.5, 0.4966], ["Mg", "1b", 0.2562, 0.5, 0.2491], ["Mg", "1b", 0.5072, 0.5, 0.0011], ["Mg", "1b", 0.7598, 0.5, 0.7472], ["Cu", "1a", 0.0635, 0, 0.1853], ["Cu", "1a", 0.5658, 0, 0.6819], ["Cu", "1a", 0.8127, 0, 0.4321], ["Cu", "1b", 0.5657, 0.5, 0.1867], ["Au", "1a", 0.3191, 0, 0.9383], ["Au", "1b", 0.065, 0.5, 0.6814], ["Au", "1b", 0.317, 0.5, 0.433], ["Au", "1b", 0.8137, 0.5, 0.9371], ["Bi", "1a", 0.1099, 0, 0.3668], ["Bi", "1a", 0.3783, 0, 0.1315], ["Bi", "1a", 0.6238, 0, 0.8625], ["Bi", "1a", 0.8592, 0, 0.6133], ["Bi", "1b", 0.1285, 0.5, 0.8725], ["Bi", "1b", 0.3954, 0.5, 0.6262], ["Bi", "1b", 0.643, 0.5, 0.3698], ["Bi", "1b", 0.8806, 0.5, 0.1309]], "relaxed_in": "r²SCAN", "starting_structure": "a calculated one from the Open Quantum Materials Database"}, "ground_state": {"method": "r²SCAN", "program": "our DFT code", "energy_above_hull_meV_per_atom": 45, "magnetic_order": "none"}, "notes_on_the_results": {"notes": ["Within 1.5 eV of the Fermi level the density of states, per eV and atom and averaged over about 0.1 eV, is highest (0.54) at +1.10 eV. Within 1.5 eV of the Fermi level it is lowest (0.14) at +0.10 eV.", "The rest of the states lies in shells that aren't named, such as most elements' outer s, or in no orbital, as between the atoms. At the Fermi level it is so large that the named shells are a poor description. Most metals' empty p shells aren't projected on, so their neighbours' counts and shares take in part of that weight."]}, "run_times": {"this_property": ["Our DFT code, r²SCAN single point with density of states (24 atoms, 120 k-points, 630-point k-mesh for the density of states): 13 min on 16 vCPUs (Intel Xeon)."]}}